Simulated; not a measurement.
{"formula": "Y6Al2CO", "space_group": "Fm-3m", "property": "electric field gradients and quadrupole couplings", "method": {"name": "r²SCAN", "program": "dft", "known_error": "In our tests on 74 crystals, 83 quadrupole couplings of various elements lay typically 10% from the measured ones, and within 25% four times in five, though small ones can be far off."}, "notes": ["The gradients are for atoms at rest. Vzz is the tensor's principal value of largest size."], "values": {"sites": {"Y": {"Vzz_1e21_V_per_m2": -13.0, "asymmetry": 0.0, "Vzz_axis": "along ⟨100⟩ (along its bonds to C and O)"}, "Al": {"Vzz_1e21_V_per_m2": 0.0}, "C": {"Vzz_1e21_V_per_m2": 0.0}, "O": {"Vzz_1e21_V_per_m2": 0.0}}}, "structure": {"cell": {"a": 9.597}, "sites": [["Y", "24e", 0.2489, 0, 0], ["Al", "8c", 0.25, 0.25, 0.25], ["C", "4a", 0, 0, 0], ["O", "4b", 0.5, 0.5, 0.5]], "relaxed_in": "r²SCAN", "starting_structure": "a calculated one from the Alexandria database"}, "ground_state": {"method": "r²SCAN", "program": "dft", "energy_above_hull_meV_per_atom": 0, "magnetic_order": "none"}, "notes_on_the_results": {"notes": ["Among the atoms of Y, Vzz lies along 3 different directions."]}, "run_times": {"this_property": ["r²SCAN single point with electric field gradients, 2 runs (10 atoms): 11 s (1,024 k-points) and 14 s (12×12×12 k-mesh) on 4 vCPUs (AMD EPYC)."]}}